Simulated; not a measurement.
{"formula": "Mg3FeAl9Si5", "space_group": "P-62m", "property": "electric field gradients and quadrupole couplings", "method": {"name": "r²SCAN", "program": "dft", "known_error": "In our tests on 74 crystals, 83 quadrupole couplings of various elements lay typically 10% from the measured ones, and within 25% four times in five, though small ones can be far off."}, "notes": ["The gradients are for atoms at rest. Vzz is the tensor's principal value of largest size. A coupling is the size of eQVzz/h, for the isotope's tabulated quadrupole moment Q (Stone, IAEA, INDC(NDS)-0833, 2021). A site's number counts its element's sites in the structure's order.", "The remaining notes are on the crystal's structure and ground state.", "r²SCAN puts the magnetic metals Cr, Fe and Co too low in energy beside many of their compounds, so one that has been made can seem unstable, most of all where that element is among its competing phases."], "caution": "Some of these results are doubtful; see the notes after them.", "values": {"sites": {"Mg": {"Vzz_1e21_V_per_m2": -0.25, "asymmetry": 0.7, "isotope": "25Mg", "quadrupole_coupling_size_MHz": 1.2, "highest_NQR_line_MHz": 0.334}, "Fe": {"Vzz_1e21_V_per_m2": 0.71, "asymmetry": 0.0}, "Al1": {"Vzz_1e21_V_per_m2": -3.39, "asymmetry": 0.21, "Vzz_axis": "at right angles to c (towards a neighbouring Fe)", "isotope": "27Al", "quadrupole_coupling_size_MHz": 12.0, "highest_NQR_line_MHz": 3.58}, "Al2": {"Vzz_1e21_V_per_m2": -2.78, "asymmetry": 0.67, "Vzz_axis": "towards a neighbouring Fe", "isotope": "27Al", "quadrupole_coupling_size_MHz": 9.84, "highest_NQR_line_MHz": 2.75}, "Si1": {"Vzz_1e21_V_per_m2": null}, "Si2": {"Vzz_1e21_V_per_m2": 0.54, "asymmetry": 0.0}}}, "structure": {"cell": {"a": 6.588, "c": 7.839}, "sites": [["Mg", "3f", 0.4173, 0, 0], ["Fe", "1b", 0, 0, 0.5], ["Al", "3g", 0.3751, 0, 0.5], ["Al", "6i", 0.7507, 0, 0.2784], ["Si", "1a", 0, 0, 0], ["Si", "4h", "1/3", "2/3", 0.2614]], "relaxed_in": "r²SCAN", "starting_structure": "a measured one from the Crystallography Open Database"}, "ground_state": {"method": "r²SCAN", "program": "dft", "energy_above_hull_meV_per_atom": 32, "magnetic_order": "none"}, "notes_on_the_results": {"notes": ["In 10²¹ V/m², Vzz comes out as −0.18 (asymmetry 0.00) at Si1. That isn't given as a value, since it changes much with the k-points.", "By Löwdin's projections, Al1's p orbital along the axis of Vzz holds 0.74 electrons, and the two across it 0.56 each on average; Al2's p orbital along the axis of Vzz holds 0.85 electrons, and the two across it 0.68 each on average. These counts move charge from anions to cations, so they compare only between sites with like neighbours, and to about 0.03 electron. In our tests an imbalance of under 0.2 electron followed the gradient poorly.", "At Mg, Fe and Si2, a coarser mesh of k-points may change the gradient by up to a quarter, or by 0.04 × 10²¹ V/m² where it is small."]}, "run_times": {"this_property": ["r²SCAN single point with electric field gradients, 2 runs (18 atoms): 13 s (800 k-points) and 14 s (448 k-points) on 16 vCPUs (AMD EPYC).", "r²SCAN single point (18 atoms, 448 k-points): 13 s on 16 vCPUs (AMD EPYC).", "Together these used 11 vCPU-minutes."]}}